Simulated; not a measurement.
{"material": "amorphous Zr₅₇Al₃₂Nb₁₁ oxide", "nominal_atomic_percent": {"Al": 11.05, "Nb": 3.8, "O": 65.46, "Zr": 19.69}, "how_its_cells_were_made": "The learned potential PET-MAD-S 1.6 cooled 6 melts of about 101 atoms (starting temperature 3600 to 3900 K) at 78 to 86 K/ps, with its pressure corrected to DFT's, to 45% of their starting temperature, and then to 300 K in a few ps. VASP, in r²SCAN+rVV10 without spin, then relaxed each glass's atoms and volume at 0 K. Springs kept the hot anions from pairing. So fast a quench leaves more disorder than a real glass has, and the composition may really crystallise or unmix.", "cell": "Number 3 of 6. One cell's values scatter about the glass's.", "atoms_in_the_cell": {"Al": 12, "Nb": 4, "O": 68, "Zr": 20}, "structure": {"method": "A learned potential's quench, last relaxed in r²SCAN+rVV10 by our DFT code.", "cubic_cell_side_angstrom": 10.848, "positions_angstrom": {"Al": [[2.3, 9.67, 3.67], [0.11, 7.33, 7.58], [1.46, 8.23, 10.07], [10.28, 0.44, 3.68], [0.35, 6.94, 3.04], [9.74, 2.36, 6.49], [7.09, 10.18, 10.78], [8.59, 10.84, 5.87], [5.2, 0.58, 8.67], [3.0, 6.39, 1.31], [1.27, 1.38, 5.47], [5.08, 8.69, 2.36]], "Nb": [[10.34, 0.08, 8.91], [6.49, 3.01, 10.8], [3.15, 3.62, 3.38], [6.02, 2.22, 3.06]], "O": [[2.59, 5.31, 10.53], [9.72, 4.92, 1.53], [1.17, 6.76, 8.92], [9.31, 10.26, 7.38], [1.24, 0.14, 4.12], [4.59, 2.46, 0.1], [9.65, 7.93, 8.49], [10.21, 2.18, 3.01], [6.01, 4.82, 10.51], [6.57, 7.4, 2.31], [4.01, 1.98, 2.71], [5.1, 1.93, 7.48], [2.27, 1.21, 0.72], [7.98, 9.6, 1.41], [7.35, 3.38, 9.07], [2.98, 7.85, 0.21], [3.3, 7.26, 6.74], [2.44, 5.3, 4.43], [8.77, 9.93, 9.9], [1.03, 0.09, 7.93], [10.7, 10.68, 2.01], [4.48, 4.48, 7.95], [10.28, 1.0, 5.46], [0.93, 8.54, 6.63], [6.3, 3.77, 1.98], [0.54, 9.79, 10.18], [5.19, 6.39, 4.76], [10.55, 5.54, 3.98], [0.75, 2.74, 6.65], [5.95, 9.33, 3.79], [0.54, 3.4, 10.75], [10.17, 1.21, 10.53], [8.01, 1.64, 6.38], [4.06, 10.82, 9.89], [5.63, 1.14, 4.79], [8.39, 7.7, 5.13], [4.89, 6.84, 9.04], [1.59, 8.04, 3.73], [9.75, 1.93, 8.21], [9.55, 3.84, 5.48], [7.12, 9.85, 6.34], [6.51, 9.04, 9.44], [3.55, 9.94, 2.46], [7.4, 6.77, 7.57], [4.99, 3.67, 4.34], [9.81, 7.99, 2.57], [7.7, 5.33, 3.91], [8.23, 2.77, 0.61], [1.84, 3.3, 2.02], [4.05, 7.24, 2.59], [1.35, 6.13, 1.84], [2.77, 0.95, 6.34], [3.41, 9.33, 5.09], [7.03, 4.48, 6.63], [10.41, 5.98, 6.62], [8.8, 10.37, 4.14], [3.89, 4.88, 2.01], [9.68, 5.03, 9.54], [5.38, 9.49, 0.77], [7.57, 2.66, 4.02], [0.07, 7.58, 0.22], [2.15, 4.75, 7.1], [4.68, 10.03, 7.55], [6.2, 1.04, 1.64], [6.54, 0.87, 9.86], [2.55, 2.56, 9.1], [1.91, 2.86, 4.6], [2.68, 8.76, 8.83]], "Zr": [[3.35, 7.08, 4.78], [9.38, 3.12, 9.8], [7.99, 8.56, 3.36], [9.18, 4.06, 3.22], [6.27, 5.27, 8.52], [0.17, 5.53, 0.1], [9.91, 9.26, 0.8], [0.45, 1.75, 1.28], [8.43, 5.88, 5.86], [3.1, 6.1, 8.34], [0.75, 4.59, 5.61], [6.4, 2.71, 6.04], [5.33, 10.2, 5.52], [3.04, 2.85, 7.34], [4.49, 8.73, 9.79], [2.77, 3.35, 0.09], [5.79, 5.69, 3.02], [2.44, 9.69, 7.07], [4.15, 0.5, 1.03], [7.97, 8.73, 8.04]]}}, "density": {"method": "The volume that VASP's r²SCAN+rVV10 gave after the learned potential's quench.", "known_error": "It was 4% from the measured density (root mean square) in 45 oxide glasses and dense films.", "g_per_cm3": 4.69}, "thermal_conductivity": {"method": "Calculated by the harmonic theory of Allen and Feldman, in r²SCAN+rVV10 without spin, by our plane-wave PAW DFT code. That relaxed the cell's atoms again at its volume, to 0.003 eV/Å, and found its force constants by perturbation theory, at 500 eV and Γ. They were interpolated to 4×4×4 wavevectors, with the long-ranged forces of the Born charges. A mode's diffusivity sums its couplings to the others by the heat flux, and we gave that sum's delta function a Gaussian's standard deviation of 1.2 meV, which is four spacings of the lower half of the modes. The modes have Bose–Einstein statistics, and the structure is frozen at every temperature. Anharmonicity, the long free paths of sound waves, any electrons' heat and a film's interfaces are left out.", "known_error": "It usually reads low, and it failed its check on films. For about 55 bulk oxide glasses at room temperature, it gave a median 0.8 of the measured value, and 0.65 to 1.1 for eight in ten. About a quarter of those were measured as diffusivities, which we multiplied by our own heat capacities. For 19 oxide and nitride films the median was 0.8 too, but that range was 0.5 to 1.6, and it predicted the changes between one laboratory's films no better than assuming none. In–Zn and In–Ga–Zn oxides read 0.45 to 0.75, and no oxide of Hf or Zr could be checked. Other temperatures are nearly unchecked, and the cold values can be much lower still, as Si₃N₄'s was at 100 K.", "at_300_k_w_per_m_k": 1.01, "along_x_y_and_z_at_300_k_w_per_m_k": [1.06, 0.978, 0.986], "by_temperature_w_per_m_k": {"100 K": 0.452, "150 K": 0.658, "200 K": 0.812, "250 K": 0.925, "300 K": 1.01, "400 K": 1.11, "500 K": 1.17, "600 K": 1.2}}, "dielectric_response": {"method": "Perturbation theory in r²SCAN+rVV10 by our DFT code, on a shifted 2×2×2 mesh, with the ions' part from the harmonic modes at Γ. One soft mode can dominate that part in a cell.", "known_error": "These weren't themselves checked against measurements. In 356 oxide cells both constants were a median 2% above those of a method in VASP, whose static constant erred by about 25% against measured oxides. That one was 1.6 to 1.8 times too high for five of nine films with much La or Zr, and only 0.4 to 0.6 of the four highest measured constants, those of Nb₂O₅, SrTa₂O₆, LaLuO₃ and a bismuth borate.", "electronic_dielectric_constant": 4.12, "static_dielectric_constant": 17.5, "mean_born_charges_e": {"Al": 3.07, "Nb": 5.56, "O": -2.35, "Zr": 5.02}}, "run_times": ["r²SCAN+rVV10 relaxation, perturbation theory with a field and Allen–Feldman sums in our DFT code (104 atoms): 655 s on 16 vCPUs (AMD EPYC)."]}